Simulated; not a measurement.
{"formula": "Zn2TiF8", "space_group": "C2/m", "property": "band gap", "method": {"name": "HSE06, without phonons or spin–orbit coupling, but for the values that name the coupling", "program": "dft", "known_error": "We have no test on such crystals, and in our tests on other compounds of early transition metals HSE06 was usually wider than the measured gap, mostly an edge of absorption, by 0.4 to 1.0 eV."}, "notes": ["HSE06's band edges were sought on its k-mesh, at points where the ground state's bands lie at or near their edges, and where its own levels pointed to a narrower gap. So a place that symmetry doesn't fix is usually taken from those bands, and is only rough.", "Coordinates of k are in the reciprocal axes of the conventional cell."], "structure": {"cell": {"a": 9.083, "b": 6.737, "c": 4.235, "beta": 92.5}, "sites": [["Zn", "4i", 0.3784, 0, 0.7343], ["Ti", "2a", 0, 0, 0], ["F", "4i", 0.164, 0, 0.7459], ["F", "4i", 0.4006, 0, 0.2475], ["F", "8j", 0.0971, 0.1995, 0.2355]], "relaxed_in": "r²SCAN", "starting_structure": "a calculated one from the Alexandria database"}, "values": {"band_gap_eV": 5.77, "gap_type": "indirect", "valence_top_at": "near k = (0.62, 0.02, 0.43)", "conduction_bottom_at": "Γ", "least_direct_gap_eV": 5.93, "least_direct_gap_at": "near k = (0.19, 0, −0.43)", "band_gap_with_spin_orbit_eV": 5.76}, "ground_state": {"method": "r²SCAN", "program": "dft", "energy_above_hull_meV_per_atom": 59, "band_gap_eV": 3.97, "magnetic_order": "none"}, "notes_on_the_results": {"notes": ["The gap with spin–orbit coupling is HSE06's, less the 0.01 eV that the coupling takes from the gap in r²SCAN on this structure."]}, "run_times": {"this_property": ["HSE06 single point with band energies (11 atoms, 50 k-points, bands at 6 k-points): 14 s on 16 vCPUs (AMD EPYC).", "r²SCAN+SOC single point with band energies (11 atoms, 80 k-points, with a search for the band edges over many further k-points): 9 s on 16 vCPUs (AMD EPYC).", "Together these used 6.1 vCPU-minutes.", "Of these, the runs added for a study of the band edges with spin–orbit coupling (methods run: r²SCAN+SOC) used 2.4 vCPU-minutes.", "A calculation may also rest on runs that weren't added for it."]}}